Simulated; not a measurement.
{"kind": "a ferroelectric domain wall in a random alloy", "material": "Hf₀.₇₅₀Zr₀.₂₅₀O₂", "phase": "the polar orthorhombic phase (Pca2₁), with its long axis a, its polar and spacer layers of oxygen stacked along b, and its polar axis c. Its non-polar parent is taken as the cubic fluorite", "condition": "on its own relaxed lattice", "wall": "180° wall on (010), with the tetragonal pattern kept and the polar layers in register", "domains": "B is A under the operation (−a,b,−c) about a cation's site of the cubic fluorite. The tetragonal pattern is the oxygen columns' alternating shift along a.", "route": "As the wall moves, each oxygen stays within its own tetrahedron of cations.", "method": "Plane-wave PAW DFT at 0 K, with no applied field and no zero-point energy, in the DFT code, whose builds are named with the runs below. The main method is r²SCAN+rVV10, on whose forces the structures were relaxed. The periodic cell has 216 sites and two walls, and is 45 Å long. It holds one random arrangement (number 1), with the guests spread evenly over the planes, and its lattice is the single domain's, relaxed in the host's shape. The wall's energy is the mean of four walls, from two cells in which the domains have changed places, so that the alloy's local preference for either domain cancels. One wall was then put at four places, 5.0 Å apart, which climbing elastic bands join. The learned potential PET-MAD proposed starts and steps. It relaxed 6 shaken copies of each single domain, 11 of each place of the wall and several starting paths for each band, and DFT tried the lowest. A copy of a single domain in which a row had reversed wasn't counted, though in a rich alloy one can be lower. The values in r²SCAN, PBEsol, LDA and HSE06 are single points on the main method's structures, stretched as each one's lattice of the pure host is, which tend to agree better than separate relaxations would. At this wall the LDA can favour the form halfway through a step, where it usually has no point. So its barriers, which count from a band's ends, can lie far under its highest climbs, as they did by 21 to 69% in three alloys that are rich in Zr. In a rich alloy the pure host's stretch leaves the other methods under stress. The DFT code's energies are on a shifted 2×2×1 k-mesh, at a cutoff of 540 eV (510 in HSE06). Its search for lower electronic states was on for each of those points, which were closed shells, without spin. No mean is given in the LDA.", "numerical_checks": "One arrangement in a small cell is only a sample. Along one series of AlScN the wall's energy strayed from a smooth trend by up to about 20%. Barriers hold only for the cell that is named, since in AlN eight lone defects' effects on one changed by 100% of their mean size, on average, in a cell of twice the area.", "series": ["The 180° wall on (010), with the tetragonal pattern kept and the polar layers in register, moving so that each oxygen stays within its own tetrahedron of cations, in HfO₂ alloyed with Zr, in arrangement 1, changing the share of its Hf that is replaced", "The 180° wall on (010), with the tetragonal pattern kept and the polar layers in register, moving so that each oxygen stays within its own tetrahedron of cations, in HfO₂ with about 25% of its Hf replaced, in arrangement 1, changing the guests"], "lab_check": "No measured wall energy, barrier or binding energy was found for HfO₂ or ZrO₂, so these values are unchecked. Of the first twelve 180° walls calculated in Hf₀.₅Zr₀.₅O₂, the main method's lowest is the one that is locally Pbca, which is the one that has been imaged (PMC8814215). That is a weak test, since earlier calculations agree. A preprint's line scans find more La at two of HfO₂'s walls than in the domains (arXiv:2603.15041), and our mark, set beforehand, was that La paired with a vacancy binds by over 0.05 eV at more than half of the walls. It does so at four of the six that were calculated, one of them by only 0.07 eV, and the other two give no binding, since the vacancy hops. That too is weak, as it tests only a sign, and our rule for telling a hop was settled after those runs.", "wall_energy_mJ_per_m2": {"r²SCAN+rVV10": 401, "r²SCAN": 367, "PBEsol": 376, "LDA": 423, "HSE06": 352}, "mean_barrier_of_the_three_steps_in_both_directions_mJ_per_m2": {"r²SCAN+rVV10": 61, "r²SCAN": 64, "PBEsol": 56, "HSE06": 59}, "agreement": "The methods agree on the sign of the wall's energy, and span 17% of the largest value. The methods agree on the sign of the mean barrier to one step of the wall, and span 12% of the largest value.", "frame": "The wall lies in the xy plane, with the domain A above it and B below, and a step moves it upwards, so that B grows. From the non-polar parent, A's cations are shifted against its anions towards +x, and B's towards −x, and at a 90° wall both towards +z as well. A row is a line of atoms along x.", "steps": [{"band": 1, "cations_beside_the_oxygens_that_move": {"Hf": 6, "Zr": 2}, "barrier_upwards_and_downwards_eV": {"r²SCAN+rVV10": [0.199, 0.204], "r²SCAN": [0.211, 0.215], "PBEsol": [0.182, 0.186], "LDA": [0.147, 0.151], "HSE06": [0.194, 0.198]}}, {"band": 2, "cations_beside_the_oxygens_that_move": {"Hf": 6, "Zr": 2}, "barrier_upwards_and_downwards_eV": {"r²SCAN+rVV10": [0.201, 0.206], "r²SCAN": [0.213, 0.218], "PBEsol": [0.184, 0.189], "LDA": [0.15, 0.155], "HSE06": [0.196, 0.199]}}, {"band": 3, "cations_beside_the_oxygens_that_move": {"Hf": 6, "Zr": 2}, "barrier_upwards_and_downwards_eV": {"r²SCAN+rVV10": [0.187, 0.217], "r²SCAN": [0.199, 0.227], "PBEsol": [0.173, 0.198], "LDA": [0.138, 0.168], "HSE06": [0.186, 0.206]}}], "in_r²SCAN+rVV10": {"lattice_Å": {"a": 5.241, "b": 5.028, "c": 5.053}, "shift_between_the_domains_as_a_share_of_the_pure_host's": 1.0, "wall's_area_in_the_cell_Å2": 53.0, "pure_host's_wall_energy_mJ_per_m2": 420, "bonds_and_charges": {"about": "An ion's neighbours are the counter-ions within 1.27 times the mean of its three shortest bonds.", "in_a_single_domain": {"O": {"least_and_most_Bader_charge": [-1.37, -1.34]}, "Hf": {"ions_by_number_of_neighbours": {"7": 54}, "shortest_mean_longest_bond_Å": [2.023, 2.144, 2.238], "least_and_most_Bader_charge": [2.73, 2.73]}, "Zr": {"ions_by_number_of_neighbours": {"7": 18}, "shortest_mean_longest_bond_Å": [2.028, 2.157, 2.254], "least_and_most_Bader_charge": [2.69, 2.69]}}, "within_2.9_Å_of_the_walls": {"O": {"least_and_most_Bader_charge": [-1.38, -1.34]}, "Hf": {"ions_by_number_of_neighbours": {"7": 13}, "shortest_mean_longest_bond_Å": [2.013, 2.161, 2.413], "least_and_most_Bader_charge": [2.73, 2.74]}, "Zr": {"ions_by_number_of_neighbours": {"7": 3}, "shortest_mean_longest_bond_Å": [2.028, 2.176, 2.398], "least_and_most_Bader_charge": [2.69, 2.7]}}}}, "gap_on_the_k-mesh,_which_misses_Γ,_in_a_single_domain_and_with_the_walls_eV": {"r²SCAN+rVV10": [4.88, 4.7], "HSE06": [6.0, 5.83]}, "structure_in_r²SCAN+rVV10": {"about": "The atoms within 2.9 Å of the plane where the domains were joined, in Å.", "cell": [[5.053, 5.241, 0.0], [-5.053, 5.241, 0.0], [0.007, 0.0, 45.442]], "atoms": ["O 1.705 1.848 -2.830", "O -0.835 6.028 -2.815", "O 1.804 4.499 -2.255", "O 4.347 3.362 -2.246", "O 1.702 7.079 -2.805", "O -0.811 0.770 -2.820", "O -3.245 4.509 -2.247", "O -0.734 3.356 -2.256", "Hf 0.092 -0.089 -1.223", "Zr 2.622 2.689 -1.223", "Zr 0.097 5.171 -1.222", "Hf -2.433 2.712 -1.224", "O 1.273 1.141 0.008", "O -1.247 6.711 0.033", "O 1.291 3.687 0.005", "O 3.820 4.177 0.002", "O 1.285 6.396 0.023", "O -1.248 1.476 -0.003", "O -3.766 3.690 -0.003", "O -1.242 4.170 0.000", "Hf -0.060 2.711 1.211", "Hf -2.585 5.145 1.218", "Hf -0.047 7.959 1.220", "Hf 2.478 5.148 1.214", "O 0.790 1.859 2.832", "O -1.729 5.996 2.832", "O 0.757 4.508 2.243", "O 3.279 3.349 2.239", "O 0.810 7.109 2.835", "O -1.724 0.758 2.835", "O -4.308 4.514 2.244", "O -1.777 3.350 2.247"]}, "run_times": ["r²SCAN+rVV10 relaxation of the unit cell, with starts or steps proposed by the learned potential PET-MAD, and its Berry phases (12 atoms): 73 s on 8 vCPUs (AMD EPYC).", "r²SCAN+rVV10 relaxations and elastic bands of a clean wall in the DFT code, with starts or steps proposed by the learned potential PET-MAD (108 atoms): 2,751 s on 8 vCPUs (AMD EPYC).", "r²SCAN+rVV10 single points, with a search for lower electronic states (108 atoms): 905 s on 8 vCPUs (AMD EPYC).", "r²SCAN+rVV10 relaxations of the alloy's two single domains, in the DFT code, with starts or steps proposed by the learned potential PET-MAD (216 atoms): 481 s on 16 vCPUs (AMD EPYC).", "r²SCAN+rVV10 relaxations of the alloy with the wall at one place, in the DFT code, with starts or steps proposed by the learned potential PET-MAD, 5 runs (216 atoms): 240 to 289 s each on 16 vCPUs (AMD EPYC).", "r²SCAN+rVV10 elastic bands of one step of the wall, in the DFT code, with starts or steps proposed by the learned potential PET-MAD, 3 runs (216 atoms): 1,452 to 1,703 s each on 16 vCPUs (AMD EPYC).", "r²SCAN+rVV10 single points, with a search for lower electronic states (216 atoms): 3,203 s on 16 vCPUs (AMD EPYC).", "r²SCAN relaxation of the unit cell, with starts or steps proposed by the learned potential PET-MAD, and its Berry phases (12 atoms): 61 s on 8 vCPUs (AMD EPYC).", "r²SCAN single points, with a search for lower electronic states (216 atoms): 2,615 s on 16 vCPUs (AMD EPYC).", "PBEsol relaxation of the unit cell, with starts or steps proposed by the learned potential PET-MAD, and its Berry phases (12 atoms): 63 s on 8 vCPUs (AMD EPYC).", "PBEsol single points, with a search for lower electronic states (216 atoms): 519 s on 16 vCPUs (AMD EPYC).", "LDA relaxation of the unit cell, with starts or steps proposed by the learned potential PET-MAD, and its Berry phases (12 atoms): 55 s on 8 vCPUs (AMD EPYC).", "LDA single points, with a search for lower electronic states (216 atoms): 650 s on 16 vCPUs (AMD EPYC).", "HSE06 relaxation of the unit cell, with starts or steps proposed by the learned potential PET-MAD (12 atoms): 63 s on 8 vCPUs (AMD EPYC).", "HSE06 single points, with a search for lower electronic states (216 atoms): 304 s on one H200."]}